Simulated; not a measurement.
{"formula": "SrMgAg", "space_group": "P-62m", "property": "relaxed structure and formation energy", "method": {"name": "r²SCAN", "program": "dft", "known_error": "On alloys and other crystals with few anions or none in our tests, it missed measured formation enthalpies by 0.05 eV per atom and volumes by 1.5% on average. Its competing phases and elements may have used any of our builds. Put on one zero, their energies agreed within 0.13 meV per atom in nine of ten, but about one magnetic run in fifty ended in another state."}, "notes": ["A learned potential took the relaxation's first steps, and DFT finished it. No distortion of lower symmetry was looked for, except any that an order of spins or orbitals brings, so the crystal may be unstable against one.", "The hull is built from a list of measured and predicted phases of these elements, in the same method. Most of those were relaxed by a learned potential and then loosely by DFT, which in a few left the potential's cell as it was.", "In our tests the cohesive energies of 22 transition metals missed by 0.4 eV per atom on average, and a compound carries its elements' errors in proportion.", "The states at the Fermi level are averaged over about 0.1 eV.", "A label such as Ag1 counts that element's sites, in the structure's order.", "The formation energy is relative to fcc Sr (ferromagnetic in r²SCAN, unlike the real metal; the moments lower that metal by about 8 meV per Sr atom), hcp Mg and fcc Ag."], "values": {"formation_energy_eV_per_atom": -0.224, "energy_above_hull_meV_per_atom": 10, "cohesive_energy_eV_per_atom": 2.35, "band_gap_eV": 0.0, "states_at_fermi_level_per_eV_per_atom": 0.64, "unenhanced_sommerfeld_coefficient_mJ_per_K2_per_mol_of_atoms": 1.52, "density_g_per_cm3": 4.34, "volume_Å3_per_atom": 28.04, "magnetic_order": "none", "dimensions_of_bonding": 3, "is_polar": false, "nearest_neighbours_Å": {"Mg–Ag": 2.94, "Sr–Ag": 3.31}, "neighbours": {"Sr": "5 Ag (4 at 3.31 and 1 at 3.32 Å) and 6 Mg (2 at 3.63 and 4 at 3.66 Å)", "Mg": "4 Ag (2 at 2.94 and 2 at 3.15 Å), 2 Mg at 3.24 Å and 6 Sr (2 at 3.63 and 4 at 3.66 Å)", "Ag1": "6 Mg at 2.94 Å and 3 Sr at 3.32 Å", "Ag2": "3 Mg at 3.15 Å and 6 Sr at 3.31 Å"}, "lowest_mixture_of_other_formulas": [{"formula": "SrMg2Ag", "space_group": "Cmcm", "share_of_atoms": 0.667, "formation_energy_eV_per_atom": -0.201, "structure_is_from": "OQMD"}, {"formula": "SrAg", "space_group": "Pnma", "share_of_atoms": 0.333, "formation_energy_eV_per_atom": -0.289, "structure_is_from": "the Materials Project"}], "energy_above_that_mixture_meV_per_atom": 6}, "structure": {"cell": {"a": 8.023, "c": 4.527}, "sites": [["Sr", "3f", 0.4136, 0, 0], ["Mg", "3g", 0.7667, 0, 0.5], ["Ag", "1a", 0, 0, 0], ["Ag", "2d", "1/3", "2/3", 0.5]], "relaxed_in": "r²SCAN", "before_relaxation": {"source": "a calculated one from the Alexandria database", "space_group": "P-62m", "cell": {"a": 8.153, "c": 4.434}, "sites": [["Sr", "3f", 0.4126, 0, 0], ["Mg", "3g", 0.7615, 0, 0.5], ["Ag", "1a", 0, 0, 0], ["Ag", "2d", "1/3", "2/3", 0.5]]}}, "notes_on_the_results": {"notes": ["The crystal lies 10 meV per atom above another structure of this formula, one from OQMD in space group Pnma. That structure has a formation energy of −0.234 eV per atom and 27.8 Å³ per atom, and is listed with 12 atoms in its primitive cell. On its own mesh of k-points, that structure's gap is zero in r²SCAN.", "No lower state came from starting with parallel spins."]}, "run_times": {"relaxation_and_ground_state": ["The learned potential PET-MAD, first guess at the structure, which DFT may not use (9 atoms): 10 s on 4 vCPUs (AMD EPYC).", "r²SCAN single point, 5 runs (9 atoms): from 16 s (200 k-points, light settings) to 52 s (45 k-points, spin-polarised) on 4 vCPUs (AMD EPYC), summing to 2.6 min.", "r²SCAN relaxation, 2 runs (9 atoms, 4 steps): 9 s (225 k-points) and 12 s (396 k-points) on 16 vCPUs (AMD EPYC).", "r²SCAN single point with band energies (9 atoms, 225 k-points, bands at 98 k-points): 15 s on 16 vCPUs (AMD EPYC).", "Together these used 21 vCPU-minutes."]}}